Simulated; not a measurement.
{"formula": "RuPtGa2", "space_group": "P4/mmm", "property": "relaxed structure and formation energy", "method": {"name": "r²SCAN", "program": "our DFT code", "known_error": "On alloys and other crystals with few anions or none in our tests, it missed measured formation enthalpies by 0.05 eV per atom and volumes by 1.5% on average. Its competing phases and elements may have used one too. Put on one zero, their energies agreed within 0.13 meV per atom in nine of ten, but about one magnetic run in fifty ended in another state."}, "notes": ["A learned potential took the relaxation's first steps, and DFT finished it. No distortion of lower symmetry was looked for, except any that an order of spins or orbitals brings, so the crystal may be unstable against one.", "The values with spin–orbit coupling rest on a further run, with no atom moved. All the others leave it out. In our tests on six compounds, our DFT code and VASP differed by 0.01 eV per atom on average in the coupling's effect on the formation energy.", "The hull is built from a list of measured and predicted phases of these elements, in the same method. Most of those were relaxed by a learned potential and then loosely by DFT, which in a few left the potential's cell as it was.", "In our tests the cohesive energies of 22 transition metals missed by 0.4 eV per atom on average, and a compound carries its elements' errors in proportion.", "The states at the Fermi level are averaged over about 0.1 eV.", "The formation energy is relative to hcp Ru, fcc Pt and α-Ga."], "caution": "Some of these results are doubtful; see the notes after them.", "structure": {"cell": {"a": 4.199, "c": 3.176}, "sites": [["Ru", "1a", 0, 0, 0], ["Pt", "1c", 0.5, 0.5, 0], ["Ga", "2e", 0, 0.5, 0.5]], "relaxed_in": "r²SCAN", "before_relaxation": {"source": "a calculated one from the Alexandria database", "space_group": "P4/mmm", "cell": {"a": 4.252, "c": 3.2}, "sites": [["Ru", "1a", 0, 0, 0], ["Pt", "1c", 0.5, 0.5, 0], ["Ga", "2e", 0, 0.5, 0.5]]}}, "values": {"formation_energy_eV_per_atom": -0.521, "energy_above_hull_meV_per_atom": 29, "cohesive_energy_eV_per_atom": 4.93, "band_gap_eV": 0.0, "states_at_fermi_level_per_eV_per_atom": 0.25, "unenhanced_sommerfeld_coefficient_mJ_per_K2_per_mol_of_atoms": 0.59, "density_g_per_cm3": 12.91, "volume_Å3_per_atom": 14.0, "magnetic_order": "none", "formation_energy_with_spin_orbit_eV_per_atom": -0.503, "band_gap_with_spin_orbit_eV": 0.0, "states_at_fermi_level_with_spin_orbit_per_eV_per_atom": 0.25, "dimensions_of_bonding": 3, "is_polar": false, "nearest_neighbours_Å": {"Pt–Ga": 2.63, "Ru–Ga": 2.63}, "neighbours": {"Ru": "8 Ga at 2.63 Å, 4 Pt at 2.97 Å and 2 Ru at 3.18 Å", "Pt": "8 Ga at 2.63 Å and 4 Ru at 2.97 Å", "Ga": "4 Ru at 2.63 Å, 4 Pt at 2.63 Å and 4 Ga at 2.97 Å"}, "shortest_distances_of_other_pairs_Å": {"Pt–Pt": 3.18}, "lowest_mixture_of_other_formulas": [{"formula": "Ru2PtGa3", "space_group": "Cmmm", "share_of_atoms": 0.75, "formation_energy_eV_per_atom": -0.498, "structure_is_by_analogy": true}, {"formula": "PtGa", "space_group": "P6_3/mmc", "share_of_atoms": 0.25, "formation_energy_eV_per_atom": -0.708, "structure_is_from": "Alexandria"}], "energy_above_that_mixture_meV_per_atom": 29}, "notes_on_the_results": {"notes": ["Learned potentials relaxed some other structures of this formula and put them higher, and DFT didn't calculate them, so one may still be lower. The nearest is in space group Fm-3m, and is estimated to lie about 40 meV per atom higher.", "The relaxed crystal is itself among the listed phases, one from Alexandria.", "No lower state came from starting with parallel spins.", "Its electrons could fill whole bands, but these overlap the next by at least 1.80 eV."]}, "run_times": {"relaxation_and_ground_state": ["The learned potential PET-MAD, first guess at the structure, which DFT may not use (4 atoms): 12 s on 4 vCPUs (Intel Xeon).", "Our DFT code, r²SCAN single point, 4 runs (4 atoms): from 4 s (160 k-points, spin-polarised) to 7 s (588 k-points, spin-polarised, light settings) on 4 vCPUs, summing to 21 s.", "Our DFT code, r²SCAN relaxation, 2 runs (4 atoms): 6 s (686 k-points, 5 steps) and 24 s (3,630 k-points, 6 steps) on 4 vCPUs (Intel Xeon 6975P-C).", "Our DFT code, r²SCAN single point with band energies (4 atoms, 768 k-points, bands at 333 k-points): 9 s on 4 vCPUs (AMD EPYC).", "Our DFT code, r²SCAN single point with density of states (4 atoms, 2,662 k-points): 16 s on 4 vCPUs (AMD EPYC).", "Our DFT code, r²SCAN+SOC single point with density of states (4 atoms, 2,662 k-points): 17 s on 16 vCPUs (AMD EPYC).", "Together these used 10 vCPU-minutes."]}}